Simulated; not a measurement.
{"formula": "Ca2Pt4GaAl3", "space_group": "P-4m2", "property": "plasma frequency and Fermi velocity", "method": {"name": "r²SCAN", "program": "The DFT code and BoltzTraP2 26.3.1", "known_error": "In our tests on 28 metals, its plasma frequencies missed the measured ones by 13% in the median and were mostly too high, most of all in the magnets Fe and FeSn, at 1.7 and 2.6 times the measured."}, "notes": ["BoltzTraP2 interpolated the bands from 276 irreducible k-points. The sums over the Fermi surface are at 300 K, without spin–orbit coupling. The plasma frequency is Drude's, unscreened. All electrons are taken to have one mean free path λ, which isn't calculated. Correlations that make electrons heavier are left out."], "structure": {"cell": {"a": 4.297, "c": 10.127}, "sites": [["Ca", "2g", 0, 0.5, 0.2475], ["Pt", "1a", 0, 0, 0], ["Pt", "1b", 0.5, 0.5, 0], ["Pt", "2g", 0, 0.5, 0.633], ["Ga", "1c", 0.5, 0.5, 0.5], ["Al", "1d", 0, 0, 0.5], ["Al", "2g", 0, 0.5, 0.875]], "relaxed_in": "r²SCAN", "starting_structure": "a calculated one from the Alexandria database"}, "values": {"plasma_frequency_eV": 4.71, "rms_fermi_velocity_1e5_m_per_s": 5.58, "resistivity_times_mean_free_path_1e-16_ohm_m2": 13.4, "lowest_plasma_frequency_eV": 3.6, "highest_plasma_frequency_eV": 5.17, "resistivity_times_mean_free_path_along_best_axis_1e-16_ohm_m2": 10.8, "resistivity_times_mean_free_path_along_worst_axis_1e-16_ohm_m2": 25.5}, "ground_state": {"method": "r²SCAN", "program": "dft", "energy_above_hull_meV_per_atom": 13, "magnetic_order": "none"}, "notes_on_the_results": {"notes": ["The plasma frequency is 5.17 eV in the ab plane and 3.60 along c, with a root mean square of 4.71. On their own k-mesh, these sums have 0.51 states per eV and atom at the Fermi level.", "The resistivity times λ is 10.8 × 10⁻¹⁶ Ω m² in the ab plane and 25.5 along c, with a harmonic mean of 13.4."]}, "run_times": {"this_property": ["r²SCAN single point with band energies (10 atoms, 256 k-points, bands at 50 k-points): 29 s on 4 vCPUs (AMD EPYC).", "r²SCAN single point with band energies, 4 runs (10 atoms, 256 k-points): from 17 s (bands at 276 k-points) to 22 s (bands at 320 k-points) on 16 vCPUs, summing to 78 s.", "BoltzTraP2, band interpolation and Boltzmann transport, 3 runs (10 atoms, 10 bands): from 8 s (126 irreducible k-points) to 10 s (50 irreducible k-points) on 4 vCPUs (AMD EPYC), summing to 26 s.", "Together these used 24 vCPU-minutes."]}}